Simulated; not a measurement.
{"formula": "VCl3", "space_group": "R-3", "property": "relaxed structure and ground state", "method": {"name": "PBE+D3", "program": "dft", "in_general": "The crystal is relaxed with density functional theory in a plane-wave PAW code, using PBE+D3, with spin. That is PBE, a GGA functional, with the D3(BJ) correction for dispersion forces. DFT starts from a learned potential's guess (PET-MAD or PET-OMat) where that lies near the starting structure, and from the starting structure too where the guess goes far. A few collinear magnetic orders are tried wherever a moment survives, and the relaxation keeps the starting symmetry unless such an order lowers it. All this is at 0 K, for perfectly ordered crystals, without zero-point energy, spin–orbit coupling or a Hubbard U.", "caveats": ["The ground state's runs didn't search the filling of the open d or f shell, so a state of lower energy, perhaps with a gap, may have been missed."]}, "values": {"volume_Å3_per_atom": 22.04, "density_g_per_cm3": 2.96, "formation_energy_eV_per_atom": -1.338, "band_gap_eV": 0.0, "magnetic_order": "ferromagnetic", "net_spin_moment_μB_per_formula_unit": 2.0, "largest_atomic_spin_moment_μB": 1.68}, "structure": {"cell": {"a": 5.934, "c": 17.341}, "sites": [["V", "6c", 0, 0, 0.1667], ["Cl", "18f", 0.0002, 0.347, 0.4216]], "relaxed_in": "PBE+D3", "starting_structure": "a measured one from the Crystallography Open Database", "before_relaxation": {"space_group": "R-3", "cell": {"a": 6.012, "c": 17.34}, "sites": [["V", "6c", 0, 0, 0.1667], ["Cl", "18f", 0, 0.3333, 0.422]]}}, "measured": ["Measured at an unlisted temperature: a = 6.012 Å and c = 17.340 Å (Klemm and Krose, Zeitschrift für anorganische und allgemeine Chemie 253, 218, 1947; COD 1536707). Cells that old were often given in kX units, and so may be 0.2% too short. The relaxed volume is 2.6% smaller. In the measured cell, the relaxed fractional coordinates put every atom within 0.09 Å of its measured place."], "notes_on_the_results": {"notes": ["Relaxed VCl₃: space group R-3, 8 atoms in the primitive cell, 22.04 Å³ per atom, 2.96 g/cm³", "Neighbours: V has 6 Cl at 2.37 Å [VCl₆ octahedron]. Cl has 2 V at 2.37 Å (93° apart). The shortest V–V distance is 3.43 Å.", "The strongest bonds, judged by their lengths, form layers, and the shortest contact between those is Cl–Cl at 3.62 Å.", "DFT ends in this structure both from the starting structure and from a learned potential's guess.", "Formation energy: −1.338 eV per atom, from bcc V (space group Im-3m) and Cl₂ molecules.", "Magnetism: ferromagnetic, with a net moment of 2.00 μB per formula unit (μ₀M = 0.264 T). The moments within atomic spheres, whose radii are about 0.4 of each atom's shortest bond and so grow with it, are V 1.68 μB.", "This is the lowest state found from 14 collinear starts. On the structure relaxed from parallel spins, rougher runs with fewer k-points give the states these energies in meV per V, by the share of V–V pairs that are opposed: parallel, 0; none at 3.43 Å, all at 5.78 Å and all at 6.72 Å, +5.8; 1/3 at 3.43 Å, none at 5.78 Å and 1/3 at 6.72 Å, +31; 1/3 at 3.43 Å, none at 5.78 Å and 4/9 at 6.72 Å, +32; all at 3.43 Å, all at 5.78 Å and 1/3 at 6.72 Å, +121. With each relaxed and with the full k-points, the best other state lies 5.0 meV per V higher. The list leaves out further states, from +33 up.", "The V ions lie on a symmetry axis with their d level partly filled. Uniform strains that split it led to no clearly lower state, but no run started from a Jahn–Teller distortion that alternates from ion to ion. So PBE+D3 could have missed a gap that needs such a distortion, or an order of the orbitals or charges.", "Band gap (PBE+D3): none, so it is a metal. The density of states at the Fermi level, averaged over about 0.1 eV, is 0.91 per eV per atom. Its spin polarisation is 100%, in favour of the majority spin. It is a half-metal: the minority spin has a gap of 3.13 eV, with the Fermi level 1.93 eV above the gap's lower edge."]}, "run_times": {"this_calculation": ["PBE+D3 single point, 13 runs: from 6 s (8 atoms, 100 k-points, light settings) to 25 s (8 atoms, 81 k-points, spin-polarised, light settings) on 4 vCPUs (Intel Xeon), summing to 2.5 min.", "PBE+D3 single point, 5 runs (spin-polarised, light settings): from 4 s (16 atoms, 64 k-points) to 20 s (32 atoms, 32 k-points) on 16 vCPUs, summing to 38 s.", "PBE+D3 relaxation, 9 runs (spin-polarised): from 5 s (8 atoms, 245 k-points, 2 steps) to 71 s (32 atoms, 216 k-points, 2 steps) on 16 vCPUs, summing to 3.6 min.", "PBE+D3 relaxation (8 atoms, 98 k-points, spin-polarised, 4 steps): 9 s on 4 vCPUs (Intel Xeon).", "PBE+D3 single point with band energies, 2 runs (8 atoms, 864 k-points, spin-polarised): 7 s (bands at 41 k-points) and 13 s (bands at 246 k-points) on 16 vCPUs.", "s-dftd3, D3 dispersion energies at several volumes (8 atoms): 1 s on 4 vCPUs (AMD EPYC).", "Together these used 84 vCPU-minutes."]}}